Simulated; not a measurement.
{"formula": "CdZn3Se4", "space_group": "P-4m2", "property": "vacancy", "of": {"defect": "Zn vacancy", "site": ["Zn", "2f", 0.5, 0.5, 0.2616], "charge": 0}, "method": {"name": "r²SCAN+rVV10 supercell, relaxed in a fixed cell", "program": "dft", "known_error": "In 25 pure metals the vacancy's energy was 0.3 eV from the measured one on average and up to 1.1 eV off, and five vacancies other than O's in compounds with a gap were 0.2 to 1.1 eV too low; no alloy or metallic compound was checked, and of magnetic compounds only two oxides, whose O vacancies were 0.3 and 0.9 eV too high."}, "notes": ["It is in a supercell of 64 atoms that repeats every 11.5 Å.", "In the compound the chemical potential of Zn is at most its element's, and wherever it is lower, the vacancy costs less by as much.", "A hybrid might put the form with bonded anions lowest, since a functional without exact exchange favours holes that are spread out. HSE with 34.5% exact exchange and spin–orbit coupling puts the Te–Te pair of CdTe's Cd vacancy 0.52 eV under the tetrahedral form (Kavanagh et al., arXiv:2103.00984).", "This functional tends to spread holes that may really be localised, with a distortion and a deep level, and no starting structure was made to localise a single one.", "Only the neutral defect was calculated, though in a crystal with a gap a charged one may cost less.", "An element's sites are numbered in the order in which the structure lists them.", "The remaining notes are on the crystal's structure and ground state.", "The gap in r²SCAN+rVV10 is typically 20 to 30% too narrow, by our tests."], "structure": {"cell": {"a": 4.051, "c": 11.604}, "sites": [["Cd", "1a", 0, 0, 0], ["Zn", "1d", 0, 0, 0.5], ["Zn", "2f", 0.5, 0.5, 0.2616], ["Se", "2g", 0, 0.5, 0.1432], ["Se", "2g", 0, 0.5, 0.6192]], "relaxed_in": "r²SCAN+rVV10", "starting_structure": "a calculated one from the Alexandria database"}, "values": {"formation_energy_with_its_atom_put_in_its_element_eV": 3.67, "the_same_with_no_atom_moved_eV": 3.9, "element_as": "hcp Zn (space group P6_3/mmc)", "change_of_net_moment_muB": 0.0}, "ground_state": {"method": "r²SCAN+rVV10", "program": "dft", "energy_above_hull_meV_per_atom": 10, "magnetic_order": "none"}, "notes_on_the_results": {"notes": ["Of the sites that DFT relaxed, the cheapest is Zn2. The energy with no atom moved is rough, since it adds the gain by relaxing as found on the relaxation's coarser k-points.", "Relaxing moves the nearest atoms: 4 Se by 0.15 Å inwards on average.", "The crystal's gap in r²SCAN+rVV10 is 1.54 eV, and the vacancy leaves 2.0 holes in the valence band or near it. Electrons or holes crowd the band of so small a cell, and an estimate of that, 0.04 eV, has been taken off the energy.", "The final run's finer k-points raised the vacancy's energy by 0.11 eV, which is included. A learned potential (PET-OMat) gave DFT its first guesses, and found no other low minimum by pushing the atoms around this vacancy. Five further starting structures for DFT had a new bond between two of the vacancy's anions. Those gave no clearly lower form. Also relaxed: Zn1 from its first guess, 0.06 eV higher (its largest move is Se's 0.13 Å); Zn2 from a starting structure with bonded anions, 0.31 eV higher (its largest move is Se's 0.82 Å and its shortest new contact is Se–Se at 2.41 Å); Zn1 from a starting structure with bonded anions, 0.40 eV higher (its largest move is Se's 0.78 Å and its shortest new contact is Se–Se at 2.44 Å); Zn2 from a starting structure with bonded anions, 0.45 eV higher; Zn2 from a starting structure with bonded anions, 0.50 eV higher; Zn1 from a starting structure with bonded anions, 0.56 eV higher."]}, "run_times": {"this_property": ["The learned potential PET-OMat, relaxations of a supercell with a vacancy (63 atoms, 2 defect positions): 37 s on 16 vCPUs (AMD EPYC).", "r²SCAN+rVV10 relaxation in a fixed cell, 9 runs (4 k-points): from 31 s (63 atoms, 4 steps) to 53 s (63 atoms, 7 steps) on 16 vCPUs (AMD EPYC), summing to 5.8 min.", "r²SCAN+rVV10 single point, 18 runs (63 atoms): from 34 s (4 k-points, spin-polarised) to 3.4 min (3×3×3 k-mesh, spin-polarised) on 16 vCPUs, summing to 19 min.", "r²SCAN+rVV10 single point, 3 runs: from 9 s (8 atoms, 32 k-points) to 60 s (63 atoms, 4 k-points) on 4 vCPUs (AMD EPYC), summing to 87 s.", "Together these used 7.0 vCPU-hours.", "Its runs, timed or not, include those on the perfect crystal, but not any shared ones behind its element's energy."]}}